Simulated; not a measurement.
{"formula": "Cs2AgSnCl6", "space_group": "I4/mmm", "property": "optical response and colour of a metal", "method": {"name": "r²SCAN+rVV10", "program": "dft", "known_error": "In our tests on 21 metals, its reflectance near 633 nm missed the measured one by 4 percentage points in the median, but by 19 to 28 in copper, TiN and AuAl₂, and in an earlier test by 38 in VN."}, "notes": ["The spectrum is that of independent particles, without local fields or spin–orbit coupling. The free electrons' damping isn't calculated, but taken as 0.1 eV. The transitions between bands are smeared by 0.1 eV, and their lifetimes, which would smooth peaks and dips, are left out.", "A reflectance is a flat surface's at normal incidence, and the colour is that of its mirror reflection in daylight. They and ε are means over polarisations. The film is free-standing and has that mean ε, and the sunlight is AM1.5G. The sphere is far smaller than the wavelength, and a value for a range is a mean over photon energy. The dip is the lowest clear local minimum from 390 to 750 nm, and its place is only rough.", "The lowest plasmon is taken as the first energy at which ε₁ rises through zero with an ε₂ under 2, or under 5 if that zero is sharp. The strongest peak of energy loss can lie far higher."], "caution": "The crystal's structure or ground state is in some doubt; see the notes after the results.", "values": {"unscreened_plasma_energy_of_free_electrons_eV": 2.33, "lowest_plasmon_eV": 1.11, "interband_onset_eV": 1.97, "width_of_clear_window_above_plasmon_eV": 0.86, "reflectance_percent": {"450 nm": 13, "550 nm": 17, "633 nm": 14, "650 nm": 13}, "permittivity_at_633_nm": {"ε1": 4.6, "ε2": 0.96}, "dip_in_reflectance": {"wavelength_nm": 480, "reflectance_percent": 7}, "interband_ε2": {"0.5 eV": 0.0, "0.75 eV": 0.0, "1 eV": 0.0, "1.25 eV": 0.0, "1.5 eV": 0.0, "2 eV": 1.2, "3 eV": 1.4, "5 eV": 2.6}, "colour_CIELAB": {"L*": 46, "a*": -3, "b*": 12, "C*": 12}, "sunlight_absorbed_by_an_opaque_piece_percent": 78, "daylight_through_a_10_nm_film_percent": 76, "absorption_of_a_small_sphere_in_water_um2_per_um3": {"400 to 700 nm": 10, "700 to 1350 nm": 3.4}, "mean_interband_ε2_from_800_to_2500_nm": 0.0}, "structure": {"cell": {"a": 7.438, "c": 10.486}, "sites": [["Cs", "4d", 0, 0.5, 0.25], ["Ag", "2a", 0, 0, 0], ["Sn", "2b", 0, 0, 0.5], ["Cl", "4e", 0, 0, 0.2508], ["Cl", "8h", 0.2516, 0.2516, 0]], "relaxed_in": "r²SCAN+rVV10", "starting_structure": "a calculated one from the Open Quantum Materials Database"}, "ground_state": {"method": "r²SCAN+rVV10", "program": "dft", "energy_above_hull_meV_per_atom": 54, "magnetic_order": "none"}, "notes_on_the_results": {"notes": ["With the transitions between bands, the lowest plasmon lies at 1.11 eV, where the mean ε₁ rises through zero and ε₂, with the free electrons' part, is 0.39. By axis, the lowest plasmons are: 1.11 eV across c and 1.12 eV along c.", "Up to 8 eV, the mean ε₂ of the transitions between bands has local peaks of 3.1 at 2.3 eV, 2.3 at 2.8 eV, 2.7 at 5.0 eV and 2.9 at 5.9 eV. It first reaches 1 at 1.97 eV. It stays under 1 from the plasmon up to 1.97 eV, which is a clear window of 0.86 eV.", "Between 0.5 and 5 eV, a small sphere of it in water absorbs with its most prominent peak at 0.84 eV, where its cross-section for each volume is 96 μm² per μm³ and ε is −3.4 + 0.91i. The sphere's plasmon needs ε₁ near −3.5 and a small ε₂.", "The remaining notes are on the crystal's structure and ground state.", "The crystal's structure is within 0.1 Å of space group Fm-3m.", "The crystal's relaxation began in space group I4/m with 10 atoms in the primitive cell, and ended within 0.03 Å of the higher symmetry of space group I4/mmm.", "In our runs, under 1% of the halogen-rich crystals that began from a measured structure were metals without moments. So the real crystal may distort, split its valences or take moments, and have a gap, though HSE06 seldom opened one in such a metal's own structure."]}, "run_times": {"this_property": ["r²SCAN+rVV10 single point with independent-particle optics (10 atoms, 192 k-points, 126 bands, k·p interpolation between the k-points): 2.0 min on 4 vCPUs (Intel Xeon)."]}}